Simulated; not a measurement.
{"series": "Loss of Cl from AlCl2Z as a radical, in the gas", "what_changes": "the ligand Z, which stays", "about": "These values are gathered from the members' own records, and the series may have further members that aren't given here. A pair of members is compared in the methods that have both. The methods disagree on it if two put it in opposite orders, each by more than any stated margin, and it's otherwise too close to tell if one is within that margin. Signs are counted likewise. A percentage is null where the mean size is within the margin. Agreement between methods doesn't show that they're right.", "quantities": [{"quantity": "the reaction's enthalpy at 298 K, in kJ/mol", "methods_and_checks": ["Single points, in Gaussian bases, on PBE0-D3(BJ) structures, with shared vibrational and spin–orbit terms. CCSD(T) is in a triple-zeta basis, with MP2's correction to quadruple zeta. A member may never have been made. The check that follows covers only the members that are marked as within it. On 36 measured main-group bond enthalpies (nearly all to H, halogens or alkyls, and none of them to Ga or In), ωB97M-V is off by a mean of 10 kJ/mol (3.1%), and passes the marks that were set beforehand."], "members": [{"member": "AlCpCl2 (Z = Cp)", "ωB97M-V": 480.7, "PBE0-D3(BJ)": 462.0, "r²SCAN-D4": 463.9, "ωB97M(2)": 471.5, "CCSD(T)": 468.3}, {"member": "AlHCl2 (Z = H)", "ωB97M-V": 499.8, "PBE0-D3(BJ)": 480.1, "r²SCAN-D4": 485.0, "ωB97M(2)": 492.8, "CCSD(T)": 490.0}, {"member": "AlMeCl2 (Z = Me)", "ωB97M-V": 503.8, "PBE0-D3(BJ)": 483.7, "r²SCAN-D4": 488.6, "ωB97M(2)": 496.5, "CCSD(T)": 493.6}, {"member": "AlEtCl2 (Z = Et)", "ωB97M-V": 503.1, "PBE0-D3(BJ)": 482.8, "r²SCAN-D4": 488.0, "ωB97M(2)": 496.2, "CCSD(T)": 493.0}, {"member": "Al(CF3)Cl2 (Z = CF3, trifluoromethyl)", "ωB97M-V": 491.0, "PBE0-D3(BJ)": 472.0, "r²SCAN-D4": 477.1, "ωB97M(2)": 484.4, "CCSD(T)": 483.1}, {"member": "Al(SiH3)Cl2 (Z = SiH3, silyl)", "ωB97M-V": 490.6, "PBE0-D3(BJ)": 473.6, "r²SCAN-D4": 478.8, "ωB97M(2)": 486.6, "CCSD(T)": 483.2}, {"member": "AlFCl2 (Z = F)", "ωB97M-V": 490.0, "PBE0-D3(BJ)": 470.5, "r²SCAN-D4": 475.8, "ωB97M(2)": 479.2, "CCSD(T)": 481.4}, {"member": "AlCl3 (Z = Cl)", "ωB97M-V": 487.8, "PBE0-D3(BJ)": 468.3, "r²SCAN-D4": 473.1, "ωB97M(2)": 479.1, "CCSD(T)": 479.2}, {"member": "AlCl2Br (Z = Br)", "ωB97M-V": 484.2, "PBE0-D3(BJ)": 465.2, "r²SCAN-D4": 469.8, "ωB97M(2)": 476.7, "CCSD(T)": 476.3}, {"member": "AlCl2(NH2) (Z = NH2, amido)", "ωB97M-V": 504.7, "PBE0-D3(BJ)": 482.8, "r²SCAN-D4": 487.2, "ωB97M(2)": 493.4, "CCSD(T)": 492.2}, {"member": "AlCl2(NMe2) (Z = NMe2, dimethylamido)", "ωB97M-V": 505.8, "PBE0-D3(BJ)": 482.5, "r²SCAN-D4": 486.1, "ωB97M(2)": 494.0, "CCSD(T)": 492.0}, {"member": "AlCl2(NEtMe) (Z = NEtMe, ethylmethylamido)", "ωB97M-V": 505.4, "PBE0-D3(BJ)": 481.1, "r²SCAN-D4": 484.1, "ωB97M(2)": 494.5, "CCSD(T)": 492.9}, {"member": "AlCl2(NEt2) (Z = NEt2, diethylamido)", "ωB97M-V": 506.1, "PBE0-D3(BJ)": 481.7, "r²SCAN-D4": 484.8, "ωB97M(2)": 495.3, "CCSD(T)": 493.5}, {"member": "AlCl2(OH) (Z = OH, hydroxo)", "ωB97M-V": 495.7, "PBE0-D3(BJ)": 475.6, "r²SCAN-D4": 480.0, "ωB97M(2)": 485.8, "CCSD(T)": 486.1}, {"member": "AlCl2(OMe) (Z = OMe, methoxo)", "ωB97M-V": 497.4, "PBE0-D3(BJ)": 475.6, "r²SCAN-D4": 480.4, "ωB97M(2)": 485.1, "CCSD(T)": 485.9}, {"member": "AlCl2(OEt) (Z = OEt, ethoxo)", "ωB97M-V": 497.9, "PBE0-D3(BJ)": 476.0, "r²SCAN-D4": 480.9, "ωB97M(2)": 485.6, "CCSD(T)": 486.3}, {"member": "AlCl2(OiPr) (Z = OiPr, isopropoxo)", "ωB97M-V": 498.4, "PBE0-D3(BJ)": 476.2, "r²SCAN-D4": 481.1, "ωB97M(2)": 486.1, "CCSD(T)": 486.5}, {"member": "AlCl2(OtBu) (Z = OtBu, tert-butoxo)", "ωB97M-V": 498.5, "PBE0-D3(BJ)": 476.2, "r²SCAN-D4": 481.1, "ωB97M(2)": 486.2, "CCSD(T)": 486.5}, {"member": "AlCl2(OSiH3) (Z = OSiH3, siloxo)", "ωB97M-V": 495.5, "PBE0-D3(BJ)": 474.7, "r²SCAN-D4": 479.3, "ωB97M(2)": 484.3, "CCSD(T)": 485.4}, {"member": "AlCl2(acac) (Z = acac, acetylacetonato)", "ωB97M-V": 538.7, "PBE0-D3(BJ)": 513.9, "r²SCAN-D4": 518.3, "ωB97M(2)": 524.6, "CCSD(T)": 522.0}, {"member": "AlCl2(Me-amd) (Z = Me-amd, N,N'-dimethylacetamidinato)", "note": "In PBE0-D3(BJ), AlCl(Me-amd) keeps 1 stray imaginary mode, of up to 47i cm⁻¹, which pushing the atoms that way didn't remove.", "ωB97M-V": 531.3, "PBE0-D3(BJ)": 507.5, "r²SCAN-D4": 509.9, "ωB97M(2)": 519.4, "CCSD(T)": 515.2}], "agreement": {"margin": 4.0, "all methods": {"on_each_member's_sign": {"agree": 21, "disagree": 0}, "on_each_pair's_order": {"agree": 140, "disagree": 0, "too_close_to_tell": 70}}, "PBE0-D3(BJ) against ωB97M-V": {"on_each_member's_sign": {"agree": 21, "disagree": 0}, "on_each_pair's_order": {"agree": 152, "disagree": 0, "too_close_to_tell": 58}, "mean_difference": -21.2, "mean_absolute_difference_as_percent_of_the_mean_size": 4.2, "mean_absolute_difference_in_changes_between_members_as_percent_of_their_mean_size": 17.8}, "r²SCAN-D4 against ωB97M-V": {"on_each_member's_sign": {"agree": 21, "disagree": 0}, "on_each_pair's_order": {"agree": 142, "disagree": 0, "too_close_to_tell": 68}, "mean_difference": -16.8, "mean_absolute_difference_as_percent_of_the_mean_size": 3.4, "mean_absolute_difference_in_changes_between_members_as_percent_of_their_mean_size": 21.9}, "ωB97M(2) against ωB97M-V": {"on_each_member's_sign": {"agree": 21, "disagree": 0}, "on_each_pair's_order": {"agree": 149, "disagree": 0, "too_close_to_tell": 61}, "mean_difference": -9.96, "mean_absolute_difference_as_percent_of_the_mean_size": 2.0, "mean_absolute_difference_in_changes_between_members_as_percent_of_their_mean_size": 20.7}, "CCSD(T) against ωB97M-V": {"on_each_member's_sign": {"agree": 21, "disagree": 0}, "on_each_pair's_order": {"agree": 148, "disagree": 0, "too_close_to_tell": 62}, "mean_difference": -11.1, "mean_absolute_difference_as_percent_of_the_mean_size": 2.2, "mean_absolute_difference_in_changes_between_members_as_percent_of_their_mean_size": 20.4}}}, {"quantity": "the length of the bond that breaks, in Å", "methods_and_checks": ["Relaxed in PBE0-D3(BJ), in the DFT code. On 33 measured gas-phase bond lengths, PBE0-D3(BJ) is off by a mean of 0.009 Å (0.5%), and passes the marks that were set beforehand."], "members": [{"member": "AlCpCl2 (Z = Cp)", "PBE0-D3(BJ)": 2.12}, {"member": "AlHCl2 (Z = H)", "PBE0-D3(BJ)": 2.081}, {"member": "AlMeCl2 (Z = Me)", "PBE0-D3(BJ)": 2.09}, {"member": "AlEtCl2 (Z = Et)", "PBE0-D3(BJ)": 2.092}, {"member": "Al(CF3)Cl2 (Z = CF3, trifluoromethyl)", "PBE0-D3(BJ)": 2.067}, {"member": "Al(SiH3)Cl2 (Z = SiH3, silyl)", "PBE0-D3(BJ)": 2.091}, {"member": "AlFCl2 (Z = F)", "PBE0-D3(BJ)": 2.064}, {"member": "AlCl3 (Z = Cl)", "PBE0-D3(BJ)": 2.068}, {"member": "AlCl2Br (Z = Br)", "PBE0-D3(BJ)": 2.07}, {"member": "AlCl2(NH2) (Z = NH2, amido)", "PBE0-D3(BJ)": 2.081}, {"member": "AlCl2(NMe2) (Z = NMe2, dimethylamido)", "PBE0-D3(BJ)": 2.084}, {"member": "AlCl2(NEtMe) (Z = NEtMe, ethylmethylamido)", "PBE0-D3(BJ)": 2.085}, {"member": "AlCl2(NEt2) (Z = NEt2, diethylamido)", "PBE0-D3(BJ)": 2.085}, {"member": "AlCl2(OH) (Z = OH, hydroxo)", "PBE0-D3(BJ)": 2.078}, {"member": "AlCl2(OMe) (Z = OMe, methoxo)", "PBE0-D3(BJ)": 2.079}, {"member": "AlCl2(OEt) (Z = OEt, ethoxo)", "PBE0-D3(BJ)": 2.08}, {"member": "AlCl2(OiPr) (Z = OiPr, isopropoxo)", "PBE0-D3(BJ)": 2.083}, {"member": "AlCl2(OtBu) (Z = OtBu, tert-butoxo)", "PBE0-D3(BJ)": 2.083}, {"member": "AlCl2(OSiH3) (Z = OSiH3, siloxo)", "PBE0-D3(BJ)": 2.073}, {"member": "AlCl2(acac) (Z = acac, acetylacetonato)", "PBE0-D3(BJ)": 2.1}, {"member": "AlCl2(Me-amd) (Z = Me-amd, N,N'-dimethylacetamidinato)", "PBE0-D3(BJ)": 2.108}]}]}